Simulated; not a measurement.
{"formula": "Mg6Sn2N", "space_group": "Fm-3m", "property": "Mössbauer parameters", "of": {"nucleus": "119Sn"}, "method": {"name": "r²SCAN", "program": "dft", "known_error": "In our tests its isomer shifts missed 27 measured ones by 0.12 mm/s on average, and its splittings were typically a quarter off, and too large for tin(II)."}, "notes": ["The parameters are for atoms at rest. Velocities are for the γ ray of 23.87 keV.", "The isomer shift is against CaSnO₃ or SnO₂, from the density at the nucleus by a straight line that is fitted to the measured shifts of 27 sites. How well it ranks similar crystals hasn't been tested.", "The values leave out spin–orbit coupling."], "structure": {"cell": {"a": 8.819}, "sites": [["Mg", "24e", 0.2429, 0, 0], ["Sn", "8c", 0.25, 0.25, 0.25], ["N", "4a", 0, 0, 0]], "relaxed_in": "r²SCAN", "starting_structure": "a calculated one from the Alexandria database"}, "values": {"sites": {"Sn": {"isomer_shift_mm_per_s": 1.94, "quadrupole_splitting_mm_per_s": 0}}}, "ground_state": {"method": "r²SCAN", "program": "dft", "energy_above_hull_meV_per_atom": 53, "magnetic_order": "none"}, "notes_on_the_results": {"notes": ["By Löwdin's projections, Sn's valence shell holds 1.77 s and 4.31 p electrons. These counts move charge from anions to cations, so they compare only between sites with like neighbours, and to about 0.03 electron. In a few test crystals an s electron was worth about +3.6 mm/s of shift, and a p electron −0.4."]}, "run_times": {"this_property": ["r²SCAN single point with electric field gradients, 2 runs (9 atoms): 8 s (10×10×10 k-mesh) and 13 s (13×13×13 k-mesh) on 4 vCPUs (AMD EPYC).", "r²SCAN single point (9 atoms, 8×8×8 k-mesh): 8 s on 4 vCPUs (AMD EPYC).", "Together these used 1.9 vCPU-minutes."]}}